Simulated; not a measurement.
{"formula": "Ho2NiGe6", "space_group": "Amm2", "property": "electric field gradients and quadrupole couplings", "method": {"name": "r²SCAN", "program": "our DFT code", "known_error": "In our tests on 74 crystals, 83 quadrupole couplings of various elements lay typically 10% from the measured ones, and within 25% four times in five, though small ones can be far off."}, "notes": ["The gradients are for atoms at rest. Vzz is the tensor's principal value of largest size. A coupling is the size of eQVzz/h, for the isotope's tabulated quadrupole moment Q (Stone, IAEA, INDC(NDS)-0833, 2021). A site's number counts its element's sites in the structure's order.", "The gradient at Ni is less sure than the known error says. In our repeats of gradients over 0.3 × 10²¹ V/m² that passed our other checks, our DFT code's and VASP's sizes differed by over a quarter at 17 of 48 sites of Ni and 12 of 44 of Ir, against 4% of all others.", "In our tests on five metals of lanthanides with 4f in the core, each relaxed in both codes, our DFT code's and VASP's gradients at atoms other than the lanthanide and Pt differed by up to a quarter, and small ones and their asymmetries by more.", "Any hyperfine field from the 4f moments of Ho is left out.", "The remaining notes are on the crystal's structure and ground state.", "Ho is calculated as trivalent, with its 4f electrons held in the core, so their moment and levels are left out. Its PAW file is pslibrary's, regenerated with an added f projector that was set by agreement with VASP."], "caution": "Some of these results are doubtful; see the notes after them.", "structure": {"cell": {"a": 4.024, "b": 3.956, "c": 21.283}, "sites": [["Ho", "2a", 0, 0, 0], ["Ho", "2a", 0, 0, 0.3345], ["Ni", "2b", 0.5, 0, 0.5572], ["Ge", "2a", 0, 0, 0.6135], ["Ge", "2a", 0, 0, 0.7295], ["Ge", "2b", 0.5, 0, 0.1141], ["Ge", "2b", 0.5, 0, 0.2307], ["Ge", "2b", 0.5, 0, 0.4501], ["Ge", "2b", 0.5, 0, 0.8768]], "relaxed_in": "r²SCAN", "starting_structure": "a calculated one from the Materials Project"}, "values": {"sites": {"Ho1": {"Vzz_1e21_V_per_m2": null}, "Ho2": {"Vzz_1e21_V_per_m2": null}, "Ni": {"Vzz_1e21_V_per_m2": -3.05, "asymmetry": 0.36, "isotope": "61Ni", "quadrupole_coupling_size_MHz": 11.9, "highest_NQR_line_MHz": 6.09}, "Ge1": {"Vzz_1e21_V_per_m2": 9.81, "asymmetry": 0.56, "Vzz_axis": "along b", "isotope": "73Ge", "quadrupole_coupling_size_MHz": 46.5, "highest_NQR_line_MHz": 7.56}, "Ge2": {"Vzz_1e21_V_per_m2": -8.66, "asymmetry": 0.78, "Vzz_axis": "along c (towards a neighbouring Ge)", "isotope": "73Ge", "quadrupole_coupling_size_MHz": 41.0, "highest_NQR_line_MHz": 6.49}, "Ge3": {"Vzz_1e21_V_per_m2": 12.2, "asymmetry": 0.2, "Vzz_axis": "along a", "isotope": "73Ge", "quadrupole_coupling_size_MHz": 57.9, "highest_NQR_line_MHz": 9.63}, "Ge4": {"Vzz_1e21_V_per_m2": -8.73, "asymmetry": 0.73, "Vzz_axis": "along c (towards a neighbouring Ge)", "isotope": "73Ge", "quadrupole_coupling_size_MHz": 41.4, "highest_NQR_line_MHz": 6.59}, "Ge5": {"Vzz_1e21_V_per_m2": 5.48, "asymmetry": 0.27, "Vzz_axis": "along b", "isotope": "73Ge", "quadrupole_coupling_size_MHz": 26.0, "highest_NQR_line_MHz": 4.3}, "Ge6": {"Vzz_1e21_V_per_m2": -9.16, "asymmetry": 0.08, "Vzz_axis": "along a", "isotope": "73Ge", "quadrupole_coupling_size_MHz": 43.4, "highest_NQR_line_MHz": 7.23}}}, "ground_state": {"method": "r²SCAN", "program": "our DFT code", "energy_above_hull_meV_per_atom": 20, "magnetic_order_without_4f_moments": "none"}, "notes_on_the_results": {"notes": ["In 10²¹ V/m², Vzz comes out as +6.36 (asymmetry 0.59) at Ho1 and +2.99 (asymmetry 0.95) at Ho2. That isn't given as a value, since the 4f electrons are frozen as a round shell, which leaves out their own gradient.", "By Löwdin's projections, Ge1's p orbital along the axis of Vzz holds 0.85 electrons, and the two across it 0.97 each on average; Ge3's p orbital along the axis of Vzz holds 0.82 electrons, and the two across it 0.98 each on average; Ge6's p orbital along the axis of Vzz holds 1.11 electrons, and the two across it 0.88 each on average. These counts move charge from anions to cations, so they compare only between sites with like neighbours, and to about 0.03 electron. In our tests such counts followed large changes of a gradient, but not always those of about 10%.", "At Ni, a coarser mesh of k-points may change the gradient by up to a quarter, or by 0.04 × 10²¹ V/m² where it is small.", "Where the asymmetry is near 1, Vzz's sign and axis say little."]}, "run_times": {"this_property": ["Our DFT code, r²SCAN single point with electric field gradients, 2 runs (9 atoms): 30 s (1,404 k-points) and 61 s (2,520 k-points) on 16 vCPUs (AMD EPYC).", "Our DFT code, r²SCAN single point (9 atoms, 560 k-points): 62 s on 4 vCPUs (AMD EPYC).", "Together these used 28 vCPU-minutes."]}}